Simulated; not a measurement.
{"formula": "TlMgScTe3", "space_group": "P2_1/m", "property": "relaxed structure and formation energy", "method": {"name": "r²SCAN+rVV10", "program": "our DFT code"}, "notes": ["A learned potential took the relaxation's first steps, and DFT finished it. No distortion of lower symmetry was looked for, except any that an order of spins or orbitals brings, so the crystal may be unstable against one.", "The values with spin–orbit coupling rest on a further run, with no atom moved. All the others leave it out. In our tests on six compounds, our DFT code and VASP differed by 0.01 eV per atom on average in the coupling's effect on the formation energy.", "The hull is built from a list of measured and predicted phases of these elements, in the same method. Most of those were relaxed by a learned potential and then loosely by DFT, which in a few left the potential's cell as it was.", "In our tests the cohesive energies of 22 transition metals missed by 0.4 eV per atom on average, and a compound carries its elements' errors in proportion.", "Without spin–orbit coupling, which lowers free atoms of Tl, Pb, Bi and Po, the cohesive energy is too high.", "A label such as Te1 counts that element's sites, in the structure's order.", "Our list of phases has no other structure of this formula, so none was compared.", "Without spin–orbit coupling, a narrow gap in r²SCAN+rVV10 of a compound of Sb, Te, Hg or Tl can be too wide as well as too narrow.", "With spin–orbit coupling a gap in r²SCAN+rVV10 is usually too narrow, so it needn't be nearer the real one than the gap without."], "values": {"formation_energy_eV_per_atom": -1.008, "energy_above_hull_meV_per_atom": 55, "cohesive_energy_eV_per_atom": 3.66, "band_gap_eV": 1.1, "gap_is_direct": false, "least_direct_gap_eV": 1.27, "density_g_per_cm3": 5.66, "volume_Å3_per_atom": 32.13, "magnetic_order": "none", "formation_energy_with_spin_orbit_eV_per_atom": -0.977, "band_gap_with_spin_orbit_eV": 0.97, "least_direct_gap_with_spin_orbit_eV": 1.18, "dimensions_of_bonding": 3, "is_polar": false, "nearest_neighbours_Å": {"Mg–Te": 2.72, "Sc–Te": 2.88, "Tl–Te": 3.38}, "neighbours": {"Tl": "7 Te at 3.38 to 3.80 Å", "Mg": "4 Te (1 at 2.72, 2 at 2.77 and 1 at 2.85 Å) [MgTe₄ tetrahedron, angles 103 to 111°]", "Sc": "6 Te at 2.88 to 3.17 Å [ScTe₆ octahedron, uneven bonds, angles 85 to 95°]", "Te1": "1 Mg at 2.72 Å, 2 Sc at 2.98 Å and 3 Tl (1 at 3.41 and 2 at 3.56 Å)", "Te2": "3 Sc (1 at 2.88 and 2 at 2.94 Å) and 2 Tl at 3.38 Å", "Te3": "3 Mg (2 at 2.77 and 1 at 2.85 Å), 1 Sc at 3.17 Å and 2 Tl at 3.80 Å"}, "shortest_distances_of_other_pairs_Å": {"Mg–Mg": 3.2, "Mg–Sc": 3.64}, "lowest_mixture_of_other_formulas": [{"formula": "TlScTe2", "space_group": "R-3m", "share_of_atoms": 0.667, "formation_energy_eV_per_atom": -1.079, "structure_is_from": "the Materials Project"}, {"formula": "MgTe", "space_group": "P6_3mc", "share_of_atoms": 0.333, "formation_energy_eV_per_atom": -1.029, "structure_is_from": "the Materials Project"}], "energy_above_that_mixture_meV_per_atom": 55}, "structure": {"cell": {"a": 9.061, "b": 4.341, "c": 10.227, "beta": 106.57}, "sites": [["Tl", "2e", 0.2087, 0.25, 0.2325], ["Mg", "2e", 0.0825, 0.25, 0.612], ["Sc", "2e", 0.6686, 0.25, 0.1336], ["Te", "2e", 0.1133, 0.25, 0.8844], ["Te", "2e", 0.5414, 0.25, 0.8419], ["Te", "2e", 0.766, 0.25, 0.4572]], "relaxed_in": "r²SCAN+rVV10", "before_relaxation": {"source": "a calculated one from the Alexandria database", "space_group": "P2_1/m", "cell": {"a": 9.25, "b": 4.365, "c": 10.429, "beta": 107.79}, "sites": [["Tl", "2e", 0.2083, 0.25, 0.2274], ["Mg", "2e", 0.0821, 0.25, 0.6119], ["Sc", "2e", 0.6685, 0.25, 0.1332], ["Te", "2e", 0.1154, 0.25, 0.8829], ["Te", "2e", 0.5384, 0.25, 0.8439], ["Te", "2e", 0.7674, 0.25, 0.4545]]}}, "notes_on_the_results": {"notes": ["Through its 7 Te, Tl shares faces with 2 Tl, edges with 2 Tl, 3 Mg and 4 Sc, and corners with 3 Mg and 6 Sc. Through its 4 Te, Mg shares edges with 3 Tl, 2 Mg and 2 Sc, and corners with 3 Tl, 2 Mg (Mg–Te–Mg 103°) and 1 Sc. Through its 6 Te, Sc shares edges with 4 Tl, 2 Mg and 4 Sc, and corners with 6 Tl and 1 Mg.", "The formation energy is relative to hcp Tl, hcp Mg, hcp Sc (ferromagnetic in r²SCAN+rVV10, unlike the real metal; the moments lower that metal by about 40 meV per Sc atom) and trigonal Te.", "No moments survive from a start with parallel spins.", "The band gap is indirect, from a point near k = (0.47, 0, −0.11) to the zone-boundary point k = (0, 0.5, 0). The least direct gap lies at a point near k = (0.46, 0, −0.1). Here k is in the reciprocal axes of the conventional cell."], "on_the_method": {"known_error": "On compounds with a large volume per atom in our tests, it missed measured formation enthalpies by 0.06 eV per atom and volumes by 1.7% on average. Its competing phases and elements may have used any of our builds. Put on one zero, their energies agreed within 0.13 meV per atom in nine of ten, but about one magnetic run in fifty ended in another state."}}, "run_times": {"relaxation_and_ground_state": ["The learned potential PET-MAD, first guess at the structure, which DFT may not use (12 atoms): 24 s on 4 vCPUs (Intel Xeon).", "Our DFT code, r²SCAN+rVV10 single point, 2 runs (12 atoms): 13 s (18 k-points) and 29 s (24 k-points, spin-polarised) on 4 vCPUs (Intel Xeon).", "Our DFT code, r²SCAN+rVV10 relaxation, 2 runs (12 atoms): 19 s (100 k-points, 4 steps) and 28 s (24 k-points, 8 steps) on 16 vCPUs (Intel Xeon).", "Our DFT code, r²SCAN+rVV10 single point with band energies, 2 runs (12 atoms, 24 k-points): 10 s (bands at 30 k-points) and 22 s (bands at 70 k-points) on 16 vCPUs (Intel Xeon).", "Our DFT code, r²SCAN+rVV10 single point with band energies (12 atoms, 24 k-points, bands at 12 k-points): 18 s on 4 vCPUs (Intel Xeon).", "Our DFT code, r²SCAN+rVV10+SOC single point with band energies, 2 runs (12 atoms, 18 k-points): 15 s (bands at 13 k-points) and 24 s (with a search for the band edges over many further k-points) on 16 vCPUs (Intel Xeon).", "Together these used 37 vCPU-minutes."]}}